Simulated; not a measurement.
{"formula": "Hf3In", "space_group": "Pm-3m", "property": "electron–phonon coupling and superconductivity", "method": {"name": "Harmonic phonons and their coupling to the electrons by linear response in r²SCAN, without spin–orbit coupling, and then the isotropic Eliashberg equations, with an assumed μ* of 0.13, the conventional value (arXiv:cond-mat/9604124), which we take at the phonons' root mean square energy", "program": "dft", "known_error": "In our tests on 39 superconductors it gave 0.3 to 5.5 times the measured transition temperature, and typically 1.3 times, on 20 its λ was typically 1.5 times the value inferred from experiment, and a few metals that hardly superconduct, or don't, got transitions of up to 12 K."}, "notes": ["The mesh of phonons stands for a supercell 13 Å wide. The electrons' smearing of 0.4 eV, with which the phonons were calculated, can hide a weak charge-density wave. For the sums over the Fermi surface, the phonons and their coupling were interpolated onto a much denser mesh.", "A transition temperature of zero means that none was found down to 0.1 K.", "Our own script gets the gap at 0 K, which is Δ and not 2Δ, from the isotropic transition by Mitrović's fit, the coherence length from that gap, and the penetration depth from λ and the plasma energy, as means over directions for a crystal without defects."], "caution": "Some of these results are doubtful; see the notes after them.", "structure": {"cell": {"a": 4.413}, "sites": [["Hf", "3c", 0, 0.5, 0.5], ["In", "1a", 0, 0, 0]], "relaxed_in": "r²SCAN", "starting_structure": "a calculated one from the Alexandria database"}, "values": {"electron_phonon_coupling_lambda": 0.38, "lambda_by_the_element_that_moves": {"Hf": 0.31, "In": 0.07}, "three_lowest_branches_share_of_lambda_percent": 37, "most_strongly_coupled_share_of_the_zone_that_gives_half_of_lambda_percent": 39, "superconducting_temperature_K": 0.15, "superconducting_temperature_at_other_mu_star_K": {"0.10": 0.41, "0.16": 0}, "superconducting_temperature_anisotropic_K": 0.18, "superconducting_temperature_by_mcmillans_formula_K": 0.17, "superconducting_temperature_by_allen_and_dynes_formula_K": 0.17, "superconducting_gap_meV": 0.023, "london_penetration_depth_nm": 64, "coherence_length_nm": 2500, "sommerfeld_coefficient_with_phonon_enhancement_mJ_per_K2_per_mol_of_formula_units": 9.2, "states_of_both_spins_at_fermi_level_per_eV_per_atom": 0.71, "plasma_energy_eV": 3.6, "root_mean_square_fermi_speed_1e6_m_per_s": 0.39, "coupling_weighted_logarithmic_mean_phonon_energy_meV": 12, "coupling_weighted_root_mean_square_phonon_energy_meV": 13, "lambda_times_mean_square_phonon_energy_meV2": 67, "phonon_energy_below_which_half_of_lambda_lies_meV": 13, "highest_phonon_energy_meV": 20}, "ground_state": {"method": "r²SCAN", "program": "dft", "energy_above_hull_meV_per_atom": 0, "magnetic_order": "none"}, "notes_on_the_results": {"notes": ["The anisotropic transition temperature is from equations that let the gap vary over the Fermi surface, and follow the density of states away from the Fermi level. At a quarter of that temperature, the middle 90% of the states at the Fermi level have gaps of 0.017 to 0.032 meV, a spread of 59% of their mean. With a transition under 1 K, that spread is unsure, and isn't among the values.", "With an eighth of the points on the mesh for the Fermi surface, λ comes out within 1%, and the transition within 0.1 K. The full mesh's density of states is within 3% of the converged one. The phonons' own mesh wasn't refined. The phonons were calculated directly at none of the wavevectors that would double the primitive cell, so an instability there could be missed."]}, "run_times": {"this_property": ["r²SCAN single point (4 atoms, 5×5×5 k-mesh): 3 s on 4 vCPUs (Intel Xeon).", "r²SCAN relaxation, 2 runs (4 atoms, 2 steps): 7 s (500 k-points) and 17 s (2,916 k-points) on 4 vCPUs (Intel Xeon).", "r²SCAN DFPT electron–phonon coupling with its ground state, Boltzmann resistivity and Eliashberg equations (4 atoms, 9×9×9 k-mesh, 3×3×3 q-mesh, 20×20×20 fine k- and q-mesh): 4.1 min on 16 vCPUs (Intel Xeon).", "Together these used 68 vCPU-minutes."]}}